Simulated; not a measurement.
{"formula": "YCuSe2", "space_group": "C2/m", "property": "self-trapping of a carrier as a small polaron", "of": {"carrier": "electron"}, "method": {"name": "r²SCAN supercell at one k-point, searched from several distortions in PBEsol, with the carrier's self-interaction avoided by taking its energy from an orbital of the distorted, neutral cell and its forces from a run with a twentieth of it", "program": "VASP 6.6.1, with our DFT code for the permittivities", "known_error": "In 34 cases in oxides and halides, of which only three were free holes, it agreed with measurement on whether a carrier traps itself."}, "notes": ["A starting distortion around a single atom was calculated for Y and Cu, and for no other element.", "The remaining notes are on the crystal's structure and ground state.", "r²SCAN puts Cu's and Ag's filled d levels too high, so such a compound's gap is typically 0.6 to 1.1 eV too narrow, and can close."], "values": {"trapping_energy_eV": 0.0}, "structure": {"cell": {"a": 14.556, "b": 4.07, "c": 7.088, "beta": 117.98}, "sites": [["Y", "4i", 0.2496, 0, 0.255], ["Cu", "4i", 0.0642, 0, 0.4056], ["Se", "4i", 0.1267, 0, 0.7954], ["Se", "4i", 0.3805, 0, 0.7058]], "relaxed_in": "r²SCAN", "starting_structure": "a guess, made by putting other elements into another crystal's structure, and relaxing or resizing it with learned potentials"}, "ground_state": {"method": "r²SCAN", "program": "our DFT code", "energy_above_hull_meV_per_atom": 3, "magnetic_order": "none"}, "notes_on_the_results": {"notes": ["The supercell has 48 atoms, and its images lie 9.6 Å apart. In that cell, at one mean-value k-point, away from Γ, VASP relaxed three starting distortions with PBEsol, in which none bound the electron, and then the likeliest of them with r²SCAN. In r²SCAN, at that k-point, the undistorted cell's lowest empty orbital is 56% on Y, 24% on Cu and 20% on Se, counting only what lies within spheres about the atoms, which would miss much of it if it is s-like.", "No self-trapped electron was found. From the likeliest starting structure it spread too far to count as localised in both functionals, even when the forces that it exerts on the atoms were artificially increased. So the trapping energy is given as 0. A large polaron, wider than the cell, isn't ruled out."]}, "run_times": {"this_property": ["Our DFT code, r²SCAN single point (8 atoms, 48 k-points): 8 s on 4 vCPUs (Intel Xeon).", "Our DFT code, r²SCAN DFPT Γ-point phonons, permittivity and Born charges with their ground state (8 atoms, 135 k-points, further k-points of its own for the field's response): 59 s on 16 vCPUs (AMD EPYC)."]}}